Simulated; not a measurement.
{"formula": "CdZnTe2", "space_group": "R3m", "property": "quasiparticle band gap", "method": {"name": "G₀W₀ from r²SCAN, without phonons or spin–orbit coupling, but for the values that name the coupling", "program": "dft", "known_error": "In our tests on 16 semiconductors with heavy atoms, none an oxide, G₀W₀ from r²SCAN missed the measured band gap by 0.2 eV on average without spin–orbit coupling, and by 0.13 with it."}, "notes": ["For the gap with spin–orbit coupling, each band edge is moved as the coupling moves it in r²SCAN.", "The DFT code gives the quasiparticle levels, and our own scripts extrapolate them in plane waves and k-points and interpolate them onto a denser mesh of k-points."], "values": {"band_gap_eV": 1.94, "gap_type": "direct", "valence_top_at": "Γ", "conduction_bottom_at": "Γ", "least_direct_gap_eV": 1.94, "numerical_error_eV": 0.06, "quasiparticle_weight_at_valence_top": 0.78, "quasiparticle_weight_at_conduction_bottom": 0.8, "gap_between_the_same_states_in_r²SCAN_eV": 1.27, "gap_between_the_same_states_with_bare_exchange_eV": 6.7, "band_gap_with_spin_orbit_eV": 1.67, "least_direct_gap_with_spin_orbit_eV": 1.67}, "structure": {"cell": {"a": 4.446, "c": 21.933}, "sites": [["Cd", "3a", 0, 0, 0], ["Zn", "3a", 0, 0, 0.4977], ["Te", "3a", 0, 0, 0.128], ["Te", "3a", 0, 0, 0.6176]], "relaxed_in": "r²SCAN+rVV10", "starting_structure": "a calculated one from the Alexandria database"}, "ground_state": {"method": "r²SCAN+rVV10", "program": "dft", "energy_above_hull_meV_per_atom": 21, "band_gap_eV": 1.24, "band_gap_with_spin_orbit_eV": 0.97, "magnetic_order": "none"}, "notes_on_the_results": {"notes": ["G₀W₀ starts from r²SCAN without rVV10, whose gap on this structure is 1.27 eV.", "On 128 k-points, with the screening and the empty bands cut off at 100 eV, G₀W₀'s gap is an unconverged 1.86 eV. Extrapolating the mesh, from 64 and 128 points, changes that by +0.02 eV. Extrapolating the basis, by runs with harder PAW files and cutoffs of up to 400 eV on a coarser mesh, and by a remainder that is fitted to higher cutoffs in small cells, changes it by +0.06 eV. The numerical error is about ±0.06 eV, mostly from the basis.", "The remaining notes are on the crystal's structure and ground state.", "Another structure of this formula, one from the Materials Project in space group I-42d, lies 18 meV per atom below the crystal."]}, "run_times": {"this_property": ["G₀W₀@r²SCAN quasiparticle energies with their ground state, 4 runs (4 atoms): from 8 s (4 k-points, 316 bands, 100 eV screening cutoff) to 26 s (64 k-points, 316 bands, 100 eV screening cutoff) on 4 vCPUs (AMD EPYC), summing to 69 s.", "G₀W₀@r²SCAN quasiparticle energies with their ground state, 2 runs (4 atoms): 20 s (128 k-points, 316 bands, 100 eV screening cutoff) and 20 s (4 k-points, 2,310 bands, 400 eV screening cutoff) on 16 vCPUs (AMD EPYC).", "r²SCAN+rVV10 single point with band energies (4 atoms, 108 k-points, bands at 16 k-points): 8 s on 4 vCPUs (AMD EPYC).", "r²SCAN single point, 2 runs (4 atoms): 6 s (108 k-points) and 7 s (338 k-points) on 4 vCPUs (AMD EPYC).", "r²SCAN single point with band energies, 2 runs (4 atoms, 108 k-points): 4 s (bands at 3 k-points) and 8 s (bands at 68 k-points) on 4 vCPUs (AMD EPYC).", "r²SCAN+SOC single point with band energies (4 atoms, 108 k-points, with a search for the band edges over many further k-points): 7 s on 16 vCPUs (AMD EPYC).", "Together these used 19 vCPU-minutes."]}}